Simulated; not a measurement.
{"formula": "Cs2SiTeS2", "space_group": "C2/m", "property": "phonon spectrum", "method": {"name": "harmonic phonons by finite displacements in r²SCAN+rVV10", "program": "Our DFT code for the forces and phonopy 4.13 for the interpolation, with our own scripts for the force constants and sums", "known_error": "In our tests of r²SCAN, 11 of 136 crystals with a measured structure had an imaginary mode, and in 7 crystals whose lowest mode was at 20i to 73i cm⁻¹, VASP's lay within 9 cm⁻¹ of it."}, "notes": ["The force constants are from frozen waves at 6 distinct wavevectors, on a superlattice that is at least 14 Å across.", "The LO–TO splitting is from Born charges and ε∞ found by perturbation theory in our DFT code with r²SCAN.", "The optical frequencies at Γ are without the shift of the longitudinal modes.", "The zone's boundary is listed only where a wave doubles the cell.", "The dispersion's lines are in the reciprocal axes of the conventional cell, and run from Γ up to the wave that doubles the primitive cell. A point with * is interpolated, which is least sure for the lowest branches, and can make a real mode imaginary. At ζ = 0 the longitudinal modes have their shift for that direction.", "A negative frequency is an imaginary one.", "Wavevectors q are in the reciprocal axes of the conventional cell.", "The values leave out spin–orbit coupling.", "The remaining notes are on the crystal's structure and ground state.", "The gap in r²SCAN+rVV10 is typically 20 to 30% too narrow, by our tests."], "caution": "Some of these results are doubtful; see the notes after them.", "structure": {"cell": {"a": 14.574, "b": 7.477, "c": 10.283, "beta": 126.56}, "sites": [["Cs", "4i", 0.0921, 0, 0.3397], ["Cs", "4i", 0.3228, 0, 0.2157], ["Si", "4i", 0.3936, 0, 0.8286], ["Te", "4i", 0.2033, 0, 0.7712], ["S", "4g", 0, 0.2844, 0], ["S", "4i", 0.39, 0, 0.6245]], "relaxed_in": "r²SCAN+rVV10", "starting_structure": "a calculated one from the Open Quantum Materials Database"}, "values": {"has_imaginary_modes": true, "most_imaginary_frequency_cm-1": -12, "most_imaginary_at": "Γ", "highest_frequency_cm-1": 583, "optical_frequencies_at_gamma_cm-1": [-12, 31, 34, 35, 37, 44, 50, 56, 60, 60, 70, 76, 83, 85, 88, 93, 95, 99, 124, 158, 163, 174, 188, 212, 215, 303, 344, 356, 413, 448, 486, 554, 576], "highest_longitudinal_frequency_at_gamma_cm-1": 581, "frequencies_at_zone_boundary_cm-1": {"q = (1, 0, 0)": [-11, -10, 20, 27, 31, 34, 39, 41, 44, 54, 56, 63, 65, 66, 76, 79, 85, 85, 94, 94, 98, 126, 158, 162, 176, 190, 211, 214, 304, 345, 356, 423, 461, 485, 561, 583], "q = (0, 0, 1/2)": [-10, -8, 16, 19, 33, 35, 39, 40, 44, 55, 56, 64, 66, 66, 74, 78, 85, 88, 93, 93, 101, 124, 159, 164, 177, 190, 212, 214, 304, 344, 356, 432, 451, 486, 569, 580], "q = (1, 0, 1/2)": [-4, 17, 22, 23, 23, 31, 37, 40, 46, 51, 56, 59, 65, 69, 78, 84, 85, 87, 93, 94, 100, 126, 157, 162, 175, 190, 211, 215, 305, 345, 356, 420, 456, 485, 567, 577], "q = (1/2, 1/2, 0)": [8, 27, 28, 33, 37, 46, 47, 53, 53, 56, 61, 63, 65, 70, 71, 76, 81, 86, 88, 91, 101, 125, 161, 164, 174, 190, 213, 214, 304, 343, 356, 419, 446, 495, 555, 575], "q = (1/2, 1/2, 1/2)": [13, 25, 30, 33, 38, 48, 48, 54, 54, 57, 59, 62, 66, 70, 71, 75, 81, 85, 88, 94, 100, 125, 161, 163, 175, 189, 213, 214, 303, 343, 356, 412, 448, 494, 561, 573]}, "dispersion_cm-1": {"(ζ, 0, 0)": {"ζ = 0": [-12, 0, 0, 0, 34, 35, 37, 37, 44, 50, 56, 60, 61, 70, 77, 83, 85, 88, 93, 99, 102, 124, 158, 164, 174, 192, 212, 215, 305, 344, 356, 448, 452, 486, 554, 576], "ζ = 1/2*": [-11, 10, 19, 21, 27, 32, 36, 43, 43, 54, 55, 61, 63, 67, 78, 82, 84, 86, 92, 94, 104, 125, 158, 163, 175, 191, 211, 213, 305, 345, 356, 435, 458, 485, 557, 579], "ζ = 1": [-11, -10, 20, 27, 31, 34, 39, 41, 44, 54, 56, 63, 65, 66, 76, 79, 85, 85, 94, 94, 98, 126, 158, 162, 176, 190, 211, 214, 304, 345, 356, 423, 461, 485, 561, 583]}, "(0, ζ, 0)": {"ζ = 0": [-12, 0, 0, 0, 31, 34, 35, 37, 44, 50, 56, 60, 60, 70, 83, 85, 88, 92, 95, 99, 102, 124, 159, 163, 174, 188, 212, 215, 303, 344, 356, 413, 448, 493, 554, 576], "ζ = 1/2*": [7, 18, 32, 32, 37, 49, 50, 51, 56, 58, 58, 62, 65, 66, 73, 75, 84, 85, 90, 94, 98, 124, 162, 163, 174, 190, 212, 214, 303, 343, 356, 413, 448, 495, 555, 576], "ζ = 1": [-11, -10, 20, 27, 31, 34, 39, 41, 44, 54, 56, 63, 65, 66, 76, 79, 85, 85, 94, 94, 98, 126, 158, 162, 176, 190, 211, 214, 304, 345, 356, 423, 461, 485, 561, 583]}, "(0, 0, ζ)": {"ζ = 0": [-12, 0, 0, 0, 31, 34, 35, 37, 44, 52, 56, 60, 61, 70, 77, 85, 86, 88, 93, 99, 105, 124, 158, 163, 174, 189, 212, 215, 303, 344, 356, 431, 448, 486, 575, 576], "ζ = 1/4*": [-11, 7, 13, 19, 30, 33, 36, 39, 43, 54, 56, 59, 63, 68, 77, 83, 88, 88, 93, 94, 103, 124, 159, 164, 176, 189, 212, 214, 303, 344, 356, 431, 450, 486, 571, 579], "ζ = 1/2": [-10, -8, 16, 19, 33, 35, 39, 40, 44, 55, 56, 64, 66, 66, 74, 78, 85, 88, 93, 93, 101, 124, 159, 164, 177, 190, 212, 214, 304, 344, 356, 432, 451, 486, 569, 580]}}, "density_of_states": {"bin_width_cm-1": 40, "percent_of_modes": [16, 26, 15, 4, 10, 6, 0, 3, 6, 0, 3, 3, 3, 1, 4], "percent_imaginary": 0.8}, "mean_frequency_cm-1": null, "zero_point_energy_meV_per_atom": null, "vibrational_entropy_J_per_K_mol_atoms": null, "isochoric_heat_capacity_J_per_K_mol_atoms": null}, "ground_state": {"method": "r²SCAN+rVV10", "program": "our DFT code", "energy_above_hull_meV_per_atom": 15, "magnetic_order": "none"}, "notes_on_the_results": {"notes": ["There are imaginary modes at 4 of the 6 wavevectors that were calculated. The lowest calculated mode is 12i cm⁻¹ at Γ. It has 51% of its kinetic energy on Te and 42% on Cs, and moves the atoms mostly along b. Te moves furthest. So the crystal would probably distort at 0 K, unless zero-point motion prevents it. Heat can make such a structure stable, which harmonic phonons can't show.", "The sums over the modes don't count as values, since they need every mode to be real. With every imaginary mode, which is 0.8% of all, taken as a real one of the same size, the sums over the zone give a mean frequency of 165 cm⁻¹, a zero-point energy of 30.7 meV per atom, and at 298 K an entropy of 43.7 and a heat capacity of 22.9 J/(K·mol of atoms). The lowest gap in the spectrum runs from 105 to 124 cm⁻¹."]}, "run_times": {"this_property": ["Our DFT code, r²SCAN+rVV10 single point (12 atoms, 48 k-points): 16 s on 4 vCPUs (Intel Xeon).", "Our DFT code, r²SCAN+rVV10 single point, 96 runs: from 9 s (12 atoms, 48 k-points) to 61 s (24 atoms, 24 k-points) on 16 vCPUs, summing to 36 min.", "Our DFT code, r²SCAN DFPT permittivity and Born charges with their ground state (12 atoms, 36 k-points, further k-points of its own for the field's response): 25 s on 16 vCPUs (Intel Xeon).", "phonopy, phonon spectrum and thermal properties from given force constants (12 atoms): 5 s on 4 vCPUs (AMD EPYC).", "phonopy, phonon density of states from given force constants (12 atoms): 3 s on 4 vCPUs (AMD EPYC).", "phonopy, phonon dispersion from given force constants (12 atoms): 2 s on 4 vCPUs (AMD EPYC).", "Together these used 9.9 vCPU-hours."]}}